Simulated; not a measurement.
{"formula": "Ba2BiInSe5", "space_group": "Cmc2_1", "property": "Seebeck coefficient against doping and temperature", "of": {"carriers": "electrons"}, "method": {"name": "Boltzmann equation at a constant relaxation time, on HSE06's bands with spin–orbit coupling, as our own script fitted them to its levels and r²SCAN's", "program": "The DFT code and BoltzTraP2 26.3.1", "known_error": "In our only tests with gaps over 1 eV in r²SCAN, on three oxides and TiCoSb, whose gaps reach 2.2 eV, it fell short of all 14 measured coefficients, typically by a third. Our checks add no k-points between the lines that a note describes, so a value can occasionally be off by several times what they show, above all where many bands cross near an edge, as in a supercell."}, "notes": ["Each mass is that of one parabolic band with as many electrons and the same conductivity or Seebeck coefficient.", "While one sign of carrier conducts, the coefficient depends on how the relaxation time changes with energy, and not on its length. The second set of values has scattering in proportion to the density of states, which in doped crystals missed measurements by more, nearly always falling short, and sometimes had the wrong sign.", "The highest power factor is sought among the dopings of 10¹⁷ to 10²¹ per cm³ that give the coefficient the carriers' own sign, and leave the Fermi level within 0.5 eV of the gap.", "Doping only moves the Fermi level in the static crystal's bands, which is crude at 10²¹ per cm³. Phonon drag and polarons are left out, and whether the crystal can be so doped or so heated isn't calculated."], "caution": "Some of these results are doubtful; see the notes after them.", "structure": {"cell": {"a": 4.325, "b": 19.093, "c": 13.23}, "sites": [["Ba", "4a", 0, 0.1134, 0], ["Ba", "4a", 0, 0.129, 0.3735], ["Bi", "4a", 0, 0.2163, 0.6632], ["In", "4a", 0, 0.442, 0.2438], ["Se", "4a", 0, 0.045, 0.6322], ["Se", "4a", 0, 0.2847, 0.0177], ["Se", "4a", 0, 0.3125, 0.32], ["Se", "4a", 0, 0.3585, 0.6843], ["Se", "4a", 0, 0.4957, 0.914]], "relaxed_in": "r²SCAN+rVV10", "starting_structure": "a measured one from the Crystallography Open Database"}, "values": {"net_doping_per_cm3": [1e+18, 1e+19, 1e+20, 1e+21], "seebeck_coefficient_microvolt_per_K": {"300 K": [-514, -319, -137, -20], "600 K": [-593, -395, -201, -39], "900 K": [-633, -435, -239, -61]}, "seebeck_coefficient_with_scattering_by_density_of_states_microvolt_per_K": {"300 K": [-421, -235, -103, -29], "600 K": [-539, -343, -162, -38], "900 K": [-593, -395, -204, -50]}, "seebeck_coefficient_by_axis_microvolt_per_K": {"a": {"300 K": [-524, -328, -142, -23], "600 K": [-600, -402, -208, -43], "900 K": [-640, -442, -245, -62]}, "b": {"300 K": [-480, -287, -112, 1], "600 K": [-565, -367, -177, -26], "900 K": [-610, -412, -217, -62]}, "c": {"300 K": [-485, -292, -116, null], "600 K": [-556, -358, -162, null], "900 K": [-586, -388, -189, -27]}}, "conductivity_over_relaxation_time_1e18_per_ohm_m_s": {"300 K": [0.046, 0.46, 4.3, 29], "600 K": [0.041, 0.41, 3.9, 27], "900 K": [0.037, 0.37, 3.5, 26]}, "conductivity_over_relaxation_time_by_axis_1e18_per_ohm_m_s": {"a": {"300 K": [0.11, 1.1, 10, 80], "600 K": [0.1, 1.0, 9.9, 76], "900 K": [0.093, 0.93, 9.1, 71]}, "b": {"300 K": [0.0097, 0.093, 0.73, 3.0], "600 K": [0.0067, 0.066, 0.59, 2.8], "900 K": [0.0053, 0.053, 0.49, 2.8]}, "c": {"300 K": [0.022, 0.21, 1.8, null], "600 K": [0.015, 0.15, 1.3, null], "900 K": [0.011, 0.11, 1.0, 3.2]}}, "undoped_seebeck_coefficient_microvolt_per_K": {"900 K": -195}, "undoped_seebeck_coefficient_with_scattering_by_density_of_states_microvolt_per_K": {"900 K": -392}, "undoped_seebeck_coefficient_by_axis_microvolt_per_K": {"a": {"900 K": -471}, "b": {"900 K": -199}, "c": {"900 K": 590}}, "undoped_conductivity_over_relaxation_time_1e18_per_ohm_m_s": {"900 K": 0.0003}, "undoped_conductivity_over_relaxation_time_by_axis_1e18_per_ohm_m_s": {"a": {"900 K": 0.00063}, "b": {"900 K": 4.3e-05}, "c": {"900 K": 0.00022}}, "undoped_carriers_of_each_sign_per_cm3": {"900 K": 4900000000000000.0}, "fermi_level_above_the_conduction_band_bottom_eV": {"300 K": [-0.08, -0.02, 0.06, 0.3], "600 K": [-0.23, -0.11, 0.03, 0.3], "900 K": [-0.39, -0.21, -0.02, 0.29]}, "conductivity_mass_in_electron_masses": {"300 K": [0.61, 0.62, 0.65, 0.99], "600 K": [0.69, 0.69, 0.72, 1.0], "900 K": [0.77, 0.77, 0.79, 1.1]}, "seebeck_mass_in_electron_masses": {"300 K": [1.2, 1.2, 1.2, 0.65], "600 K": [1.1, 1.1, 1.0, 0.66], "900 K": [0.99, 0.98, 0.96, 0.69]}, "highest_power_factor_over_relaxation_time_1e10_W_per_m_K2_s": {"300 K": 8.2, "600 K": 16, "900 K": 23}, "doping_at_that_power_factor_per_cm3": {"300 K": 8e+19, "600 K": 2e+20, "900 K": 2e+20}, "seebeck_coefficient_at_that_power_factor_microvolt_per_K": {"300 K": -157, "600 K": -167, "900 K": -175}, "gap_of_these_bands_eV": 1.64}, "ground_state": {"method": "r²SCAN+rVV10", "program": "dft", "energy_above_hull_meV_per_atom": 0, "magnetic_order": "none"}, "notes_on_the_results": {"notes": ["The bands are r²SCAN's, corrected by a fit to HSE06's own levels at 36 k-points. Near the edges the fit misses a point that is left out of it by about 3 meV, on average.", "The bands have a gap of 1.64 eV, against a gap of 1.34 eV in r²SCAN with spin–orbit coupling.", "The sums count the calculated bands' states within 1.2 eV of the band edges, with BoltzTraP2's limit on the Fermi function's argument (fd._FD_XMAX) set to 60. For the second set, our script finds the mean squared velocity at each energy in bins of 0.005 meV, on up to eight randomly shifted k-meshes.", "BoltzTraP2 interpolated the bands from 900 k-points that symmetry leaves distinct, and misses further points near the edges by about 2 meV. The crystal's lattice planes lie up to 13.2 Å apart, so each k-point near a band edge was put on a line of 16 across the zone, at right angles to those planes. As a check, the sums were repeated with lines of half as many, and with a Fourier series that is smoother from one line to the next, each time with other random shifts. That changes the given tables of Seebeck coefficients and conductivities by 5% or less, with a coefficient's size taken as at least 86 μV/K and at most 500. Any that it changes by over 5%, or doesn't give, is null, as is an axis's coefficient wherever its conductivity is. So is any mass or power factor that rests on one, or itself changes by over 10%, or whose best doping isn't settled.", "The undoped values hang on the gap, and the coefficient above all on the assumption that electrons and holes have the same relaxation time. At 900 K they hold only for a perfect crystal, since a real one's defects can outnumber so few carriers. At 300 and 600 K so few carriers cross the gap that they aren't given.", "The values without an axis are for grains of all orientations side by side. It can conduct under 5% as well along b and along c as it does at best, so the coefficient there is of little use.", "The remaining notes are on the crystal's structure and ground state.", "Spin–orbit coupling narrows the gap in r²SCAN+rVV10 little, if at all. In our tests on such compounds of Pb, Bi or Po, that gap was typically 20 to 30% narrower than HSE06's, which may itself be too wide."]}, "run_times": {"this_property": ["r²SCAN single point, 2 runs (18 atoms): 53 s (20 k-points) and 2.5 min (80 k-points) on 4 vCPUs (Intel Xeon).", "r²SCAN single point with band energies (18 atoms, 20 k-points, bands at 48 k-points): 37 s on 16 vCPUs (AMD EPYC).", "r²SCAN single point with band energies, 2 runs (18 atoms, 20 k-points): 70 s (bands at 6 k-points) and 79 s (bands at 10 k-points) on 4 vCPUs (Intel Xeon).", "r²SCAN+SOC single point with band energies, 8 runs (18 atoms, 20 k-points): from 20 s (bands at 6 k-points) to 4.5 min (bands at 54 k-points) on 16 vCPUs, summing to 16 min.", "Gaussian-process model of a hybrid's correction to the bands, 3 runs: 2 to 4 s each on 4 vCPUs (AMD EPYC), summing to 8 s.", "HSE06+SOC single point with band energies, 5 runs (18 atoms, 10 k-points, bands at 6 k-points, light settings): 3.0 to 8.0 min each on 32 vCPUs, summing to 29 min.", "r²SCAN+SOC single point with band energies, 11 runs (18 atoms, 20 k-points): from 2.1 min (bands at 59 k-points) to 6.9 min (bands at 58 k-points) on 16 vCPUs (Intel Xeon), summing to 33 min.", "BoltzTraP2, band interpolation and Boltzmann transport, 3 runs (18 atoms, 32 bands): from 17 s (468 irreducible k-points) to 24 s (900 irreducible k-points) on 4 vCPUs (AMD EPYC), summing to 64 s.", "Together these used 29 vCPU-hours."]}}